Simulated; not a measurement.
{"formula": "CoRuF6", "space_group": "R-3", "property": "surface energy and band edges", "of": {"face": "(1 0 -1 1)", "termination": "half a plane of Co, with F at 0.46 Å beneath it as cut"}, "method": {"name": "r²SCAN+U (U = 2.3 eV on Co) on a slab", "program": "dft"}, "notes": ["The cut leaves half of one plane on each side, and a face that ends in a whole plane can have very different values.", "The cut breaks 12.5 Co–F (2.01 to 2.05 Å) bonds per nm², for the two new faces together.", "In the slab, the orbitals that have a U started from the crystal's own filling. The free atoms were slightly shaken. The outer ions' other fillings weren't searched, and one may lie lower.", "The slab is bare and stoichiometric. A learned potential (PET-OMat) chose its cut and starting positions, from which r²SCAN+U relaxed it.", "The remaining notes are on the crystal's structure and ground state.", "r²SCAN+U can choose the wrong magnetic order, or give one to a crystal that really has none."], "caution": "Some of these results are doubtful; see the notes after them.", "structure": {"cell": {"a": 5.019, "c": 13.707}, "sites": [["Co", "3a", 0, 0, 0], ["Ru", "3b", 0, 0, 0.5], ["F", "18f", 0.0125, 0.3645, 0.2487]], "relaxed_in": "r²SCAN+U (U = 2.3 eV on Co)", "starting_structure": "a calculated one, made by putting other elements into a structure from the Materials Project or the Crystallography Open Database and relaxing it with the learned potential PET-OMat", "slab": {"atoms": 48, "thickness_A": 12.4, "surface_cell": {"a": 5.43, "b": 8.88, "gamma": 85.3}}}, "values": {"surface_energy_J_per_m2": null, "ionisation_energy_eV": null, "electron_affinity_eV": null}, "ground_state": {"method": "r²SCAN+U", "program": "dft", "energy_above_hull_meV_per_atom": 0, "magnetic_order": "antiferromagnetic"}, "notes_on_the_results": {"notes": ["Those differ slightly, which adds to the error of any difference between the runs, and can by itself fail a check.", "The slab, or the cell that it's set against, may not have kept the crystal's state of spins and orbitals. So its figures are unreliable, and none is given as a value.", "The remaining notes are on the crystal's structure and ground state.", "In its magnetic order, a distortion strains the crystal by up to 0.5% and shifts atoms by up to 0.03 Å, which is averaged out in the structure that is given.", "The crystal has moments on Ru, which has no U, and in our tests on such compounds the gap in r²SCAN+U was typically a third of HSE06's.", "The ground state leaves out spin–orbit coupling, which is strong on Ru, and can change or remove the moments, and with them the order and any gap."], "on_the_method": {"known_error": "None applies, since it gives no value."}}, "run_times": {"this_property": ["The learned potential PET-OMat, first guess at the structure, which DFT may not use (16 atoms): 7 s on 4 vCPUs (AMD EPYC).", "The learned potential PET-OMat, screening and relaxations of candidate slabs, 4 runs: from 2.1 min (at most 96 atoms, 1 face) to 7.3 min (at most 96 atoms, 13 faces) on 16 vCPUs (AMD EPYC), summing to 16 min.", "r²SCAN+U relaxation in a fixed cell, 9 runs (spin-polarised): from 43 s (16 atoms, 180 k-points, 7 steps) to 14 min (80 atoms, 40 k-points, cell with vacuum, 7 steps) on 16 vCPUs, summing to 44 min.", "r²SCAN+U single point, 11 runs (spin-polarised): from 11 s (16 atoms, 192 k-points) to 25 min (80 atoms, 77 k-points, cell with vacuum) on 16 vCPUs, summing to 37 min.", "r²SCAN+U single point with band energies, 3 runs (spin-polarised): from 18 s (16 atoms, 96 k-points, bands at 1 k-point) to 11 min (80 atoms, 77 k-points, bands at 29 k-points, cell with vacuum) on 16 vCPUs, summing to 18 min.", "r²SCAN+U single point with band energies (16 atoms, 32 k-points, bands at 1 k-point, spin-polarised): 30 s on 4 vCPUs (Intel Xeon).", "HSE06 single point (16 atoms, 32 k-points, spin-polarised): 22 s on 16 vCPUs (AMD EPYC).", "HSE06 single point, with its SCF unconverged, 2 runs (12 k-points, spin-polarised, cell with vacuum): 1.7 min (32 atoms) and 23 min (48 atoms) on 16 vCPUs.", "HSE06 single point (32 atoms, 12 k-points, spin-polarised, cell with vacuum): 32 min on 16 vCPUs (AMD EPYC).", "r²SCAN+U relaxation in a fixed cell, with its SCF unconverged (48 atoms, 15 k-points, spin-polarised, cell with vacuum): 17 min on 16 vCPUs (Intel Xeon).", "r²SCAN+U relaxation in a fixed cell (48 atoms, 15 k-points, spin-polarised, cell with vacuum, 8 steps): 68 min on 32 vCPUs (Intel Xeon).", "HSE06 single point, unfinished (48 atoms, 12 k-points, spin-polarised, cell with vacuum): 20 h on 16 vCPUs (Intel Xeon).", "Together these used 407 vCPU-hours.", "These runs were for 3 cuts of its faces together."]}}